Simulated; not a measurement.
{"formula": "BaCaCoF6", "space_group": "P-31c", "property": "band gap", "method": {"name": "HSE06, without phonons or spin–orbit coupling", "program": "dft", "known_error": "In our tests on 44 magnetic insulators of 3d metals, HSE06 missed the measured gap, mostly an edge of absorption, by 0.7 eV on average, and was usually too wide."}, "notes": ["Excitations within a partly filled d shell can absorb light far below this gap.", "The remaining notes are on the crystal's structure and ground state.", "r²SCAN+U can choose the wrong magnetic order, or give one to a crystal that really has none."], "caution": "The crystal's structure or ground state is in some doubt; see the notes after the results.", "structure": {"cell": {"a": 5.691, "c": 10.96}, "sites": [["Ba", "2b", 0, 0, 0], ["Ca", "2c", "1/3", "2/3", 0.25], ["Co", "2d", "2/3", "1/3", 0.25], ["F", "12i", 0.0252, 0.3758, 0.6456]], "relaxed_in": "r²SCAN+U (U = 2.3 eV on Co)", "starting_structure": "a calculated one from the Alexandria database"}, "values": {"band_gap_eV": 5.23, "gap_type": "direct", "valence_top_at": "M", "conduction_bottom_at": "M", "least_direct_gap_eV": 5.23, "sizes_of_the_largest_moments_within_atomic_spheres_μB": {"Co": 2.67}}, "ground_state": {"method": "r²SCAN+U", "program": "dft", "energy_above_hull_meV_per_atom": 75, "band_gap_eV": 4.08, "magnetic_order": "ferromagnetic", "kind_of_order_is_decided_in_this_method": false}, "notes_on_the_results": {"notes": ["Both edges belong to the minority spin.", "The valence bands are as high at Γ, to within 0.01 eV.", "The remaining notes are on the crystal's structure and ground state.", "The magnetic order is undecided, since the lowest states are too close to rank with confidence."]}, "run_times": {"this_property": ["HSE06 single point with band energies (18 atoms, 32 k-points, bands at 2 k-points, spin-polarised): 58 s on 16 vCPUs (AMD EPYC)."]}}